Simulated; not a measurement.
{"formula": "V4AlSnC2", "space_group": "P-6m2", "property": "electric field gradients and quadrupole couplings", "method": {"name": "r²SCAN", "program": "dft", "known_error": "In our tests on 74 crystals, 83 quadrupole couplings of various elements lay typically 10% from the measured ones, and within 25% four times in five, though small ones can be far off."}, "notes": ["The gradients are for atoms at rest. Vzz is the tensor's principal value of largest size. A coupling is the size of eQVzz/h, for the isotope's tabulated quadrupole moment Q (Stone, IAEA, INDC(NDS)-0833, 2021). A site's number counts its element's sites in the structure's order.", "Spin–orbit coupling is left out, which can move the gradients at and beside Sn. In our tests it moved some heavy elements' by next to nothing, and Bi's in Bi₂Se₃ by over half.", "The remaining notes are on the crystal's structure and ground state.", "r²SCAN puts grey tin, the reference for Sn, about 0.1 eV per atom too far below white tin, the metal (against the real difference in Mehl et al., arXiv:2010.07168). So a metal's formation energy can be about 0.1 eV too high for each Sn atom, as our fit to measured intermetallics also finds, with a wide scatter. That changes its energy above the hull only where elemental Sn is a competing phase."], "caution": "Some of these results are doubtful; see the notes after them.", "values": {"sites": {"V1": {"Vzz_1e21_V_per_m2": 0.92, "asymmetry": 0.0, "isotope": "51V", "quadrupole_coupling_size_MHz": 1.16, "highest_NQR_line_MHz": 0.248}, "V2": {"Vzz_1e21_V_per_m2": 0.69, "asymmetry": 0.0, "isotope": "51V", "quadrupole_coupling_size_MHz": 0.874, "highest_NQR_line_MHz": 0.187}, "Al": {"Vzz_1e21_V_per_m2": -3.8, "asymmetry": 0.0, "Vzz_axis": "along c", "isotope": "27Al", "quadrupole_coupling_size_MHz": 13.5, "highest_NQR_line_MHz": 4.04}, "Sn": {"Vzz_1e21_V_per_m2": -26.0, "asymmetry": 0.0}, "C": {"Vzz_1e21_V_per_m2": 0.09, "asymmetry": 0.0}}}, "structure": {"cell": {"a": 2.987, "c": 13.026}, "sites": [["V", "2g", 0, 0, 0.3275], ["V", "2h", "1/3", "2/3", 0.1631], ["Al", "1a", 0, 0, 0], ["Sn", "1d", "1/3", "2/3", 0.5], ["C", "2i", "2/3", "1/3", 0.2454]], "relaxed_in": "r²SCAN", "starting_structure": "a calculated one, made by putting other elements into a structure from the Materials Project or the Crystallography Open Database and relaxing it with the learned potential PET-OMat"}, "ground_state": {"method": "r²SCAN", "program": "dft", "energy_above_hull_meV_per_atom": 53, "magnetic_order": "none"}, "notes_on_the_results": {"notes": ["By Löwdin's projections, Al's p orbital along the axis of Vzz holds 1.00 electrons, and the two across it 0.70 each on average. These counts move charge from anions to cations, so they compare only between sites with like neighbours, and to about 0.03 electron. In our tests such counts followed large changes of a gradient, but not always those of about 10%.", "At V1, V2, Sn and C, a coarser mesh of k-points may change the gradient by up to a quarter, or by 0.04 × 10²¹ V/m² where it is small."]}, "run_times": {"this_property": ["r²SCAN single point with electric field gradients (8 atoms, 5,103 k-points): 15 s on 16 vCPUs (AMD EPYC).", "r²SCAN single point with electric field gradients (8 atoms, 2,205 k-points): 24 s on 4 vCPUs (AMD EPYC).", "r²SCAN single point (8 atoms, 1,200 k-points): 28 s on 4 vCPUs (AMD EPYC).", "Together these used 7.5 vCPU-minutes."]}}